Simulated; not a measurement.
{"formula": "Mg3Sn2O7", "space_group": "Cmc2_1", "property": "Mössbauer parameters", "of": {"nucleus": "119Sn"}, "method": {"name": "r²SCAN", "program": "dft", "known_error": "In our tests its isomer shifts missed 27 measured ones by 0.12 mm/s on average, and its splittings were typically a quarter off, and too large for tin(II)."}, "notes": ["The parameters are for atoms at rest. Velocities are for the γ ray of 23.87 keV. The splitting has the sign of eQVzz, for the excited level's tabulated quadrupole moment Q of −132 mb (Stone, IAEA, INDC(NDS)-0833, 2021).", "The isomer shift is against CaSnO₃ or SnO₂, from the density at the nucleus by a straight line that is fitted to the measured shifts of 27 sites. How well it ranks similar crystals hasn't been tested.", "Spin–orbit coupling is left out, which can move the gradients at and beside Sn. In our tests it moved some heavy elements' by next to nothing, and Bi's in Bi₂Se₃ by over half.", "Where the asymmetry is near 1, the signs and Vzz's axis say little.", "The remaining notes are on the crystal's structure and ground state.", "The gap in r²SCAN is typically 20 to 30% too narrow, by our tests."], "structure": {"cell": {"a": 18.393, "b": 5.312, "c": 5.421}, "sites": [["Mg", "4a", 0, 0.2394, 0], ["Mg", "8b", 0.2002, 0.2651, 0.0958], ["Sn", "8b", 0.1054, 0.2523, 0.5374], ["O", "4a", 0, 0.1225, 0.625], ["O", "8b", 0.077, 0.411, 0.2026], ["O", "8b", 0.1371, 0.0691, 0.8491], ["O", "8b", 0.2075, 0.3806, 0.4626]], "relaxed_in": "r²SCAN", "starting_structure": "a calculated one from the Alexandria database"}, "values": {"sites": {"Sn": {"isomer_shift_mm_per_s": 0.11, "quadrupole_splitting_mm_per_s": -0.38, "Vzz_1e21_V_per_m2": 4.08, "asymmetry": 0.86, "Vzz_axis": "at 62° to its shortest bond (to O)"}}}, "ground_state": {"method": "r²SCAN", "program": "dft", "energy_above_hull_meV_per_atom": 70, "magnetic_order": "none"}, "notes_on_the_results": {"notes": ["By Löwdin's projections, Sn's valence shell holds 0.84 s and 1.57 p electrons, of which the p orbital along the axis of Vzz holds 0.51 electrons, and the two across it 0.53 each on average. These counts move charge from anions to cations, so they compare only between sites with like neighbours, and to about 0.03 electron. In our tests an imbalance of under 0.2 electron followed the gradient poorly. In a few test crystals an s electron was worth about +3.6 mm/s of shift, and a p electron −0.4."]}, "run_times": {"this_property": ["r²SCAN single point with electric field gradients (24 atoms, 189 k-points): 9 s on 16 vCPUs (AMD EPYC).", "r²SCAN single point (24 atoms, 189 k-points): 15 s on 16 vCPUs (AMD EPYC).", "Together these used 6.4 vCPU-minutes."]}}